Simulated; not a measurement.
{"formula": "CaCoRhGe2", "space_group": "I-4m2", "property": "relaxed structure and formation energy", "method": {"name": "r²SCAN", "program": "dft", "known_error": "On magnetic metals in our tests, it missed measured formation enthalpies by 0.08 eV per atom and volumes by 2% on average. Its competing phases and elements may have used any of our builds. Put on one zero, their energies agreed within 0.13 meV per atom in nine of ten, but about one magnetic run in fifty ended in another state."}, "notes": ["A learned potential took the relaxation's first steps, and DFT finished it. No distortion of lower symmetry was looked for, except any that an order of spins or orbitals brings, so the crystal may be unstable against one.", "The hull is built from a list of measured and predicted phases of these elements, in the same method. Most of those were relaxed by a learned potential and then loosely by DFT, which in a few left the potential's cell as it was.", "In our tests the cohesive energies of 22 transition metals missed by 0.4 eV per atom on average, and a compound carries its elements' errors in proportion.", "The states at the Fermi level are averaged over about 0.1 eV.", "Our list of phases has no other structure of this formula, so none was compared.", "r²SCAN puts the magnetic metals Cr, Fe and Co too low in energy beside many of their compounds, so one that has been made can seem unstable, most of all where that element is among its competing phases. In our tests, the formation energies of CoSb, Co₂P, Zr₂Co, HfCo₂, FeGe, FeSi and Cr₃Si lay about 0.1 to 0.2 eV per atom above measured ones, but those of Pt's alloys with Cr or Fe (CrPt₃, FePt, FePt₃ and Fe₃Pt) lay about as far below."], "caution": "Some of these results are doubtful; see the notes after them.", "structure": {"cell": {"a": 4.047, "c": 10.379}, "sites": [["Ca", "2a", 0, 0, 0], ["Co", "2c", 0, 0.5, 0.25], ["Rh", "2d", 0, 0.5, 0.75], ["Ge", "4e", 0, 0, 0.3719]], "relaxed_in": "r²SCAN", "before_relaxation": {"source": "a calculated one from the Open Quantum Materials Database", "space_group": "I-4m2", "cell": {"a": 4.084, "c": 10.43}, "sites": [["Ca", "2a", 0, 0, 0], ["Co", "2c", 0, 0.5, 0.25], ["Rh", "2d", 0, 0.5, 0.75], ["Ge", "4e", 0, 0, 0.3723]]}}, "values": {"formation_energy_eV_per_atom": -0.608, "energy_above_hull_meV_per_atom": 24, "cohesive_energy_eV_per_atom": 4.61, "band_gap_eV": 0.0, "states_at_fermi_level_per_eV_per_atom": 0.31, "unenhanced_sommerfeld_coefficient_mJ_per_K2_per_mol_of_atoms": 0.74, "density_g_per_cm3": 6.78, "volume_Å3_per_atom": 17.0, "magnetic_order": "antiferromagnetic", "kind_of_order_is_decided_in_this_method": false, "net_moment_μB_per_formula_unit": 0.0, "dimensions_of_bonding": 3, "is_polar": false, "nearest_neighbours_Å": {"Co–Ge": 2.39, "Rh–Ge": 2.39, "Ca–Ge": 3.16}, "neighbours": {"Ca": "8 Ge at 3.16 Å, 4 Co at 3.29 Å and 4 Rh at 3.29 Å", "Co": "4 Ge at 2.39 Å, 4 Rh at 2.86 Å and 4 Ca at 3.29 Å", "Rh": "4 Ge at 2.39 Å, 4 Co at 2.86 Å and 4 Ca at 3.29 Å", "Ge": "2 Co at 2.39 Å, 2 Rh at 2.39 Å, 1 Ge at 2.66 Å and 4 Ca at 3.16 Å"}, "lowest_mixture_of_other_formulas": [{"formula": "CaCo2Ge2", "space_group": "I4/mmm", "share_of_atoms": 0.5, "formation_energy_eV_per_atom": -0.398, "structure_is_from": "the Materials Project"}, {"formula": "CaRh2Ge2", "space_group": "I4/mmm", "share_of_atoms": 0.5, "formation_energy_eV_per_atom": -0.867, "structure_is_from": "the Materials Project"}], "energy_above_that_mixture_meV_per_atom": 24}, "notes_on_the_results": {"notes": ["The formation energy is relative to fcc Ca, ferromagnetic fcc Co (lower in r²SCAN than its usual form), fcc Rh and diamond Ge.", "The magnetic order is undecided, since the lowest states are too close to rank with confidence. Only some starts reach its moments, and DFT often gives such a metal moments that the real one lacks, so this one's may not be real."]}, "run_times": {"relaxation_and_ground_state": ["The learned potential PET-OMat, first guess at the structure, which DFT may not use (5 atoms): 10 s on 4 vCPUs (AMD EPYC).", "r²SCAN single point, 12 runs: from 6 s (5 atoms, 400 k-points, light settings) to 39 s (10 atoms, 200 k-points, spin-polarised, light settings) on 4 vCPUs (AMD EPYC), summing to 3.1 min.", "r²SCAN single point, 2 runs (10 atoms, spin-polarised): 19 s (288 k-points, light settings) and 45 s (576 k-points) on 16 vCPUs (AMD EPYC).", "r²SCAN relaxation, 4 runs (5 atoms): from 14 s (512 k-points, 5 steps) to 34 s (512 k-points, spin-polarised, 6 steps) on 4 vCPUs (AMD EPYC), summing to 88 s.", "r²SCAN relaxation (10 atoms, 240 k-points, spin-polarised, 5 steps): 29 s on 16 vCPUs (AMD EPYC).", "r²SCAN single point with band energies (10 atoms, 576 k-points, bands at 369 k-points, spin-polarised): 2.6 min on 16 vCPUs (Intel Xeon).", "Together these used 86 vCPU-minutes."]}}